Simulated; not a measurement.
{"formula": "LaFeGe2", "space_group": "Cmmm", "property": "magnetic ground state among collinear orders", "method": {"name": "r²SCAN", "program": "dft", "known_error": "On metals of V to Ni other than oxides and halides in our tests, it told rightly whether a magnet has a net moment or is an antiferromagnet in 82 of 96, made strong magnets' net moments 14% too large on average, and gave moments to 13 of 22 that have no magnetic order. Its competing phases and elements may have used any of our builds. Put on one zero, their energies agreed within 0.13 meV per atom in nine of ten, but about one magnetic run in fifty ended in another state."}, "notes": ["The moments are spins alone, and a site's is that within a sphere whose radius is about 0.4 of its atom's shortest bond.", "r²SCAN puts the magnetic metals Cr, Fe and Co too low in energy beside many of their compounds, so one that has been made can seem unstable, most of all where that element is among its competing phases.", "Plain r²SCAN's moments in the antiferromagnetic metals that we tested were about right where the measured ones are large, but 1 to 2 μB too high where those are about 2 μB or less. Plain r²SCAN also gives moments, small or large, to many metals that have no magnetic order."], "caution": "Some of these results are doubtful; see the notes after them.", "structure": {"cell": {"a": 4.267, "b": 17.389, "c": 4.369}, "sites": [["La", "4i", 0, 0.3537, 0], ["Fe", "4j", 0, 0.0708, 0.5], ["Ge", "2a", 0, 0, 0], ["Ge", "2c", 0.5, 0, 0.5], ["Ge", "4j", 0, 0.2075, 0.5]], "relaxed_in": "r²SCAN", "starting_structure": "a calculated one from the Alexandria database"}, "values": {"magnetic_order": "antiferromagnetic", "kind_of_order_is_decided_in_this_method": true, "net_moment_μB_per_formula_unit": 0.0, "site_moments_μB": {"Fe": [2.46, -2.46]}, "list_of_orders": [{"order": "the ground state's order (spins opposed in all of the Fe–Fe pairs at 2.38 Å, all at 4.31 Å, all at 4.37 Å, all at 6.58 Å and half at 6.61 Å)", "energy_meV_per_magnetic_atom": -93}, {"order": "spins opposed in none of the Fe–Fe pairs at 2.38 Å, all at 4.31 Å, all at 4.37 Å, none at 6.58 Å and half at 6.61 Å", "energy_meV_per_magnetic_atom": -67}, {"order": "spins opposed in none of the Fe–Fe pairs at 2.38 Å, none at 4.31 Å, all at 4.37 Å, all at 6.58 Å and all at 6.61 Å", "energy_meV_per_magnetic_atom": -66}, {"order": "spins opposed in none of the Fe–Fe pairs at 2.38 Å, none at 4.31 Å, all at 4.37 Å, all at 6.58 Å and none at 6.61 Å", "energy_meV_per_magnetic_atom": -58}, {"order": "parallel spins", "energy_meV_per_magnetic_atom": 0}]}, "ground_state": {"method": "r²SCAN", "program": "dft", "energy_above_hull_meV_per_atom": 59}, "notes_on_the_results": {"notes": ["By their coarse meshes of k-points, the list's energies can be several meV off.", "Spins are opposed in all of the Fe–Fe pairs at 2.46 Å.", "This is the lowest state found from 18 collinear starts. The list's distances and energies, per Fe, are from rougher runs with fewer k-points, on the structure relaxed from parallel spins. With the two compared states relaxed and with the full k-points, this state lies 105 meV per Fe below parallel spins. The list leaves out further states, from −47 up."]}}